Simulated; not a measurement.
{"formula": "Fe5Rh6Ge", "space_group": "P2/m", "property": "relaxed structure and formation energy", "method": {"name": "r²SCAN", "program": "dft", "known_error": "On magnetic metals in our tests, it missed measured formation enthalpies by 0.08 eV per atom and volumes by 2% on average. Its competing phases and elements may have used any of our builds. Put on one zero, their energies agreed within 0.13 meV per atom in nine of ten, but about one magnetic run in fifty ended in another state."}, "notes": ["A learned potential took the relaxation's first steps, and DFT finished it. No distortion of lower symmetry was looked for, except any that an order of spins or orbitals brings, so the crystal may be unstable against one.", "The hull is built from a list of measured and predicted phases of these elements, in the same method. Most of those were relaxed by a learned potential and then loosely by DFT, which in a few left the potential's cell as it was.", "In our tests the cohesive energies of 22 transition metals missed by 0.4 eV per atom on average, and a compound carries its elements' errors in proportion.", "The states at the Fermi level are averaged over about 0.1 eV.", "A label such as Fe1 counts that element's sites, in the structure's order.", "The formation energy is relative to ferromagnetic bcc Fe, fcc Rh and diamond Ge.", "Our list of phases has no other structure of this formula, so none was compared.", "r²SCAN puts the magnetic metals Cr, Fe and Co too low in energy beside many of their compounds, so one that has been made can seem unstable, most of all where that element is among its competing phases. In our tests, the formation energies of CoSb, Co₂P, Zr₂Co, HfCo₂, FeGe, FeSi and Cr₃Si lay about 0.1 to 0.2 eV per atom above measured ones, but those of Pt's alloys with Cr or Fe (CrPt₃, FePt, FePt₃ and Fe₃Pt) lay about as far below.", "The calculation leaves out spin–orbit coupling, which is strong on Rh, and can change or remove the moments, and with them the order and any gap.", "r²SCAN can give a metal moments that are too large, or that the real one lacks, and can choose the wrong order."], "values": {"formation_energy_eV_per_atom": -0.292, "energy_above_hull_meV_per_atom": 5, "cohesive_energy_eV_per_atom": 5.28, "band_gap_eV": 0.0, "states_at_fermi_level_per_eV_per_atom": 0.31, "unenhanced_sommerfeld_coefficient_mJ_per_K2_per_mol_of_atoms": 0.74, "density_g_per_cm3": 10.0, "volume_Å3_per_atom": 13.41, "magnetic_order": "ferromagnetic", "kind_of_order_is_decided_in_this_method": true, "net_moment_μB_per_formula_unit": 21.21, "dimensions_of_bonding": 3, "is_polar": false, "nearest_neighbours_Å": {"Fe–Rh": 2.53, "Rh–Ge": 2.53}, "neighbours": {"Fe1": "8 Rh (4 at 2.53 and 4 at 2.60 Å) and 2 Ge at 2.91 Å", "Fe2": "8 Rh at 2.59 to 2.65 Å and 3 Fe (1 at 2.68 and 2 at 2.91 Å)", "Fe3": "8 Rh at 2.59 to 2.66 Å and 3 Fe (1 at 2.65 and 2 at 2.91 Å)", "Rh1": "2 Ge at 2.59 Å, 6 Fe (2 at 2.60, 2 at 2.65 and 2 at 2.66 Å) and 6 Rh at 2.90 to 3.00 Å", "Rh2": "1 Ge at 2.53 Å, 7 Fe at 2.53 to 2.63 Å and 5 Rh at 2.88 to 3.00 Å", "Ge": "8 Rh (4 at 2.53 and 4 at 2.59 Å) and 2 Fe at 2.91 Å"}, "lowest_mixture_of_other_formulas": [{"formula": "FeRh", "space_group": "Pm-3m", "share_of_atoms": 0.375, "formation_energy_eV_per_atom": -0.235, "structure_is_from": "the Materials Project"}, {"formula": "Fe9Rh7", "space_group": "Pm-3m", "share_of_atoms": 0.333, "formation_energy_eV_per_atom": -0.226, "structure_is_by_analogy": true}, {"formula": "FeRh4Ge2", "space_group": "R-3m", "share_of_atoms": 0.292, "formation_energy_eV_per_atom": -0.46, "structure_is_from": "Alexandria"}], "energy_above_that_mixture_meV_per_atom": 5}, "structure": {"cell": {"a": 4.298, "b": 5.815, "c": 6.657, "beta": 104.69}, "sites": [["Fe", "1a", 0, 0, 0], ["Fe", "2m", 0.3561, 0, 0.6562], ["Fe", "2n", 0.3565, 0.5, 0.6538], ["Rh", "2j", 0.5, 0.2504, 0], ["Rh", "4o", 0.1323, 0.2508, 0.3215], ["Ge", "1b", 0, 0.5, 0]], "relaxed_in": "r²SCAN", "before_relaxation": {"source": "a calculated one from the Alexandria database", "space_group": "P2/m", "cell": {"a": 4.327, "b": 5.839, "c": 6.676, "beta": 104.17}, "sites": [["Fe", "1a", 0, 0, 0], ["Fe", "2m", 0.3644, 0, 0.6552], ["Fe", "2n", 0.3647, 0.5, 0.6462], ["Rh", "2j", 0.5, 0.2512, 0], ["Rh", "4o", 0.1242, 0.2503, 0.3201], ["Ge", "1b", 0, 0.5, 0]]}}, "notes_on_the_results": {"notes": ["The relaxed crystal is itself among the listed phases, one from Alexandria."]}, "run_times": {"relaxation_and_ground_state": ["The learned potential PET-OMat, first guess at the structure, which DFT may not use (12 atoms): 9 s on 4 vCPUs (AMD EPYC).", "r²SCAN single point, 2 runs (12 atoms): 20 s (60 k-points, spin-polarised) and 20 s (270 k-points, light settings) on 4 vCPUs (AMD EPYC).", "r²SCAN single point, 44 runs (spin-polarised): from 10 s (24 atoms, 36 k-points) to 65 s (48 atoms, 90 k-points, light settings) on 16 vCPUs (AMD EPYC), summing to 21 min.", "r²SCAN relaxation, 5 runs (spin-polarised): from 56 s (24 atoms, 112 k-points, 7 steps) to 2.8 min (24 atoms, 150 k-points, 10 steps) on 16 vCPUs (AMD EPYC), summing to 7.2 min.", "r²SCAN single point with band energies, 2 runs (12 atoms, 540 k-points, bands at 189 k-points, spin-polarised): 44 to 47 s each on 16 vCPUs (AMD EPYC).", "Together these used 8.0 vCPU-hours."]}}